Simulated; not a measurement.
{"case": "H as an interstitial at the interface of CoSi₂(111) on Si(111), type B", "method": "The results below are calculated by density functional theory, and not measured. Each follows the name of its functional. The learned potential PET-MAD relaxed 149 starting structures. From its lowest, the roomiest holes and displacements of the best, r²SCAN in our DFT code (PAW, 500 eV, Gaussian smearing of 0.1 eV) relaxed 26 to 0.02 eV/Å on a shifted 3×3 k-mesh, and gave the listed sites' values on 6×6. The slab has a dipole correction. Its two ends are held, at the distance that PET-MAD's relaxation or else the clean cell gave, unless r²SCAN's stress across it was over 0.3 GPa and so reset that. HSE06, also in our DFT code, ran on the whole cell at r²SCAN's structures. Its value is its difference from r²SCAN on 4×4, added to r²SCAN's. Taking that on 3×3 instead moves the energies and shifts that are given by up to 0.08 eV. For 3 of HSE06's sites our DFT code warned that a state with a gap or unpaired electrons might lie lower, which wasn't pursued. Band edges are the bulk crystal's in the same functional, placed in the cell by the potential at its atoms. For the lower density, only each region's lowest site, and any undistorted rival of a distorted one, were relaxed again by r²SCAN in a wider cell, with spin where they had it and values on 3×3. The meshes leave a change of under about 0.03 eV between the densities unresolved. A site has spin only where a moment is given. Nothing has spin–orbit coupling.", "check_against_measurements": "This method failed its check against measurements: r²SCAN missed 14 segregation and partition energies at silicides and germanides by 0.46 eV (root mean square), against 0.28 eV for guessing zero, though nearly all of those rest on one study each and about half weren't at equilibrium. Its shifts at the lowest site missed 22 measured changes in the effective barrier, mostly at unknown densities of dopant, by 0.26 eV, against 0.29 eV for guessing no change, and had the right sign for only 11 of the 15 that were 0.1 eV or more. No measurement tested the segregation energy from the semiconductor's interior, which site is lowest, the barriers themselves, or any value in HSE06 or at the lower density.", "numerical_checks": "In 24 cases at contacts, r²SCAN single points in VASP came within 0.08 eV of our DFT code's for one segregation energy each and any shift, and a finer k-mesh moved those by up to 0.04 eV. A longer search found no lower site for that energy but for a form of Se in Si that only a dense sheet can take. A slab thinner by a fifth moved four dopants' energies at one contact by up to 0.07 eV from the semiconductor's interior and 0.13 eV from the metal's.", "limits": "This is one ordered interface at 0 K, with one dopant atom in each cell. It has no steps, dislocations, vacancies, clusters or second phases, which can dominate a real sample, and nothing tests whether so much of the dopant would dissolve.", "interface": "Calculated figures here are r²SCAN's, unless another method is named. CoSi₂ (fluorite type, space group Fm-3m, with a = 5.32 Å before straining) is laid with its (111) face on Si(111), and its [−1 0 1] direction along the semiconductor's [1 0 −1]. The semiconductor has r²SCAN's own lattice, and the contact is strained to fit it, by +2.4% both along that direction and across it. That leaves it under a mean tension of 5.6 GPa, which a relaxed film lacks. That stress lowers a dopant's energy inside the contact by about 0.18 eV for each 5 Å³ that it adds, and does the opposite for one that shrinks the crystal. The Si ends in a plane of 4 Si. The next plane has 4 Si, and the one over it 4 Co. The bonds from the semiconductor to the contact, up to 1.2 times the sum of the covalent radii, are 4 Si–Co of 2.35 Å. In type B the silicide is turned by 180° about the normal. Each Co atom at the interface has eight Si neighbours. The slab has 29 Å of the semiconductor under 16 Å of the contact. The contact's far face is held on the strained crystal's sites, and is bare. Hydrogen closes every bond of the semiconductor's far face. The learned potential PET-MAD searched over where each crystal ends and how the two lie, with single atoms of Co and Si added or removed, and r²SCAN relaxed 5 of its lowest structures. The lowest of those was taken. Short anneals with that potential then found no lower arrangement of the same atoms. The search may have missed a lower structure, and kept only abrupt ones, so any mixing or further reaction of the two crystals is left out. The structure wasn't compared with a measured one.", "definitions": "The segregation energy is that of the cell with H on the lowest site found at the interface, less that with it on the lowest found in one side's interior, both as an interstitial. It is negative where the dopant prefers the interface, which reaches from about 3.1 Å under the boundary to 2.9 Å over it. The boundary is the height at which Si, below, meets CoSi₂. The energies in sites count from that lowest site at the interface. Every cell is neutral and has one dopant, so in an interior too the dopants form a sheet. Its carriers can pass to the other side, 1 to 2 nm away, so that reference isn't a bulk crystal's at a set Fermi level. The shift is the doped cell's barrier for electrons less the clean cell's, from the electrostatic potential at the deep atoms of each side, so that it includes any band bending in the first 1 to 2 nm. The barrier for holes changes by as much the other way. A barrier lies between the Fermi level and a band edge of bulk Si, and is negative where the Fermi level is in that band. H was also tried in place of Co or Si, with DFT only where the potential put that near the lowest. Sites that replace different atoms are compared at the chemical potentials that the crystals Si and CoSi₂ set.", "warnings": ["In r²SCAN the fit leaves CoSi₂ under a mean tension of 5.6 GPa, which can move a misfitting dopant's energy there by tenths of an eV from a relaxed film's.", "Some of these results are doubtful; see the notes after them."], "dopant_density_in_1e14_per_cm2": 1.95, "segregation_energy_eV": {"from the interior of Si": {"r2SCAN": -1.22, "HSE06": -1.44}, "from the interior of CoSi₂": {"r2SCAN": -0.37, "HSE06": -0.44}}, "electron_barrier_shift_eV": {"r2SCAN": 0.16, "HSE06": 0.23}, "lowest_site_at_the_interface": {"relaxed_in": "r2SCAN", "place": "the interface", "sort": "as an interstitial", "height_over_the_boundary_A": -0.7, "neighbours": "1 Si at 1.49 Å"}, "partition_energy_eV": {"inside CoSi₂ less inside Si": {"r2SCAN": -0.85, "HSE06": -1.0}}, "barriers_eV": {"r2SCAN": {"clean": {"for electrons": 0.53, "for holes": 0.25}, "doped": {"for electrons": 0.69, "for holes": 0.09}}, "HSE06": {"clean": {"for electrons": 0.71, "for holes": 0.45}, "doped": {"for electrons": 0.94, "for holes": 0.22}}}, "at_a_lower_density_in_r2SCAN": {"dopant_density_in_1e14_per_cm2": 0.65, "segregation_energy_eV": {"from the interior of Si": -1.31, "from the interior of CoSi₂": -0.57}, "electron_barrier_shift_eV": 0.06, "neighbours_at_the_interface": "1 Si at 1.50 Å"}, "sites": [{"relaxed_in": "r2SCAN", "place": "the interior of Si", "sort": "as an interstitial", "height_over_the_boundary_A": -15.7, "neighbours": "2 Si at 1.62 to 1.63 Å", "counts_as_the_interface": false, "energy_eV": {"r2SCAN": 1.22, "HSE06": 1.44}, "raises_the_upper_ends_levels_against_the_lowers_by_eV": {"r2SCAN": 0.5}}, {"relaxed_in": "r2SCAN", "place": "the interior of Si", "sort": "as an interstitial", "height_over_the_boundary_A": -14.2, "neighbours": "2 Si at 1.59 Å", "counts_as_the_interface": false, "energy_eV": {"r2SCAN": 1.29}, "raises_the_upper_ends_levels_against_the_lowers_by_eV": {"r2SCAN": 0.57}}, {"relaxed_in": "r2SCAN", "place": "the interface", "sort": "as an interstitial", "height_over_the_boundary_A": -1.9, "neighbours": "2 Si at 1.54 to 1.74 Å", "counts_as_the_interface": true, "energy_eV": {"r2SCAN": 0.35}, "electron_barrier_shift_eV": {"r2SCAN": -0.08}}, {"relaxed_in": "r2SCAN", "place": "the interface", "sort": "as an interstitial", "height_over_the_boundary_A": -0.7, "neighbours": "1 Si at 1.49 Å", "counts_as_the_interface": true, "energy_eV": {"r2SCAN": 0.0, "HSE06": 0.0}, "electron_barrier_shift_eV": {"r2SCAN": 0.16, "HSE06": 0.23}}, {"relaxed_in": "r2SCAN", "place": "the interface", "sort": "as an interstitial", "height_over_the_boundary_A": 0.0, "neighbours": "1 Co at 1.59 Å and 1 Si at 1.63 Å", "counts_as_the_interface": true, "energy_eV": {"r2SCAN": 0.4}, "electron_barrier_shift_eV": {"r2SCAN": -0.11}}, {"relaxed_in": "r2SCAN", "place": "the interface", "sort": "as an interstitial", "height_over_the_boundary_A": 3.6, "neighbours": "1 Co at 1.45 Å", "counts_as_the_interface": true, "energy_eV": {"r2SCAN": 0.58}, "electron_barrier_shift_eV": {"r2SCAN": -0.03}}, {"relaxed_in": "r2SCAN", "place": "the interior of CoSi₂", "sort": "as an interstitial", "height_over_the_boundary_A": 8.4, "neighbours": "1 Co at 1.45 Å", "counts_as_the_interface": false, "energy_eV": {"r2SCAN": 0.45}}, {"relaxed_in": "r2SCAN", "place": "the interior of CoSi₂", "sort": "as an interstitial", "height_over_the_boundary_A": 8.9, "neighbours": "2 Co at 1.65 Å and 2 Si at 1.73 to 1.74 Å", "counts_as_the_interface": false, "energy_eV": {"r2SCAN": 0.37, "HSE06": 0.44}}], "change_in_an_electrons_potential_energy": {"about": "In r²SCAN, with the dopant on that lowest site: the median over the other atoms in slices of 4 Å, against the deep atoms of Si.", "height_over_the_boundary_A": [-30, -27, -22, -17, -14, -10, -6, -2, 2, 6, 10, 14, 17], "eV": [0.0, 0.0, 0.0, 0.0, 0.0, 0.01, 0.01, 0.05, -0.05, -0.13, -0.16, -0.16, -0.16]}, "structures": {"about": "Cartesian positions in Å, both relaxed in r²SCAN. The doped one has the lowest site at the interface, and began from PET-MAD's relaxed structure. Atoms count from 1.", "cell": [[7.6993, 0.0, 0.0], [-3.8496, 6.6678, 0.0], [0.0, 0.0, 61.9063]], "boundary_z": 38.22, "held_atoms": [1, 2, 8, 9, 15, 16, 22, 23, 29, 30, 31, 32, 120, 122, 123, 131, 133, 134, 142, 144, 145, 153, 155, 156], "clean": ["Si -1.916 3.330 7.995", "Si 0.008 4.442 8.755", "Si 0.011 4.439 11.109", "Si 1.936 5.550 11.895", "Si 1.938 5.548 14.251", "Si -3.836 6.660 15.037", "Si -3.834 6.658 17.394", "Si -3.840 6.665 7.995", "Si 1.934 1.108 8.755", "Si 1.936 1.105 11.109", "Si 3.861 2.217 11.895", "Si 3.863 2.215 14.251", "Si -1.911 3.326 15.037", "Si -1.909 3.324 17.394", "Si 1.934 3.331 7.996", "Si 3.859 4.442 8.755", "Si 3.861 4.439 11.109", "Si -1.913 5.550 11.895", "Si -1.911 5.548 14.252", "Si 0.013 6.660 15.037", "Si 0.015 6.658 17.394", "Si 0.009 6.664 7.995", "Si 5.783 1.107 8.755", "Si 5.786 1.105 11.109", "Si 0.011 2.217 11.895", "Si 0.013 2.215 14.251", "Si 1.938 3.326 15.037", "Si 1.940 3.324 17.394", "H -1.917 3.331 6.500", "H -3.843 6.665 6.500", "H 1.934 3.329 6.501", "H 0.007 6.664 6.500", "Si 1.940 1.101 18.180", "Si 1.942 1.100 20.537", "Si 3.867 2.211 21.322", "Si 3.869 2.209 23.679", "Si -1.906 3.320 24.465", "Si -1.904 3.319 26.822", "Si 0.021 4.430 27.608", "Si 0.022 4.428 29.965", "Si 1.947 5.540 30.750", "Si 0.015 4.435 18.180", "Si 0.017 4.433 20.537", "Si 1.942 5.545 21.322", "Si 1.944 5.543 23.679", "Si -3.831 6.654 24.465", "Si -3.828 6.652 26.822", "Si 1.946 1.096 27.608", "Si 1.947 1.094 29.965", "Si 3.872 2.206 30.750", "Si 5.790 1.101 18.180", "Si 5.792 1.100 20.537", "Si 0.017 2.211 21.322", "Si 0.019 2.209 23.679", "Si 1.944 3.320 24.465", "Si 1.946 3.319 26.822", "Si 3.870 4.430 27.608", "Si 3.872 4.428 29.965", "Si -1.903 5.540 30.750", "Si 3.865 4.435 18.180", "Si 3.867 4.434 20.537", "Si -1.908 5.545 21.322", "Si -1.906 5.543 23.679", "Si 0.019 6.654 24.465", "Si 0.021 6.652 26.822", "Si 5.795 1.096 27.608", "Si 5.797 1.095 29.965", "Si 0.022 2.206 30.750", "Si 1.948 5.539 33.107", "Si -3.827 6.650 33.893", "Si -3.823 6.648 36.241", "Si 1.951 1.092 37.137", "Si 0.019 2.199 39.100", "Si 0.023 2.205 33.107", "Si 1.948 3.316 33.893", "Si 1.952 3.315 36.241", "Si 3.876 4.426 37.137", "Si 1.944 5.532 39.100", "Co 5.794 1.087 39.485", "Si 5.798 1.085 41.914", "Si 1.945 3.310 40.379", "Co 0.021 6.643 42.619", "Si -0.001 6.655 44.929", "Si 0.017 2.200 43.371", "Co 0.020 4.421 39.484", "Si 0.024 4.419 41.914", "Si 3.870 6.644 40.379", "Co 5.795 3.309 42.619", "Si 5.773 3.321 44.929", "Si 1.941 5.534 43.371", "Si -1.902 5.538 33.108", "Si 0.023 6.650 33.893", "Si 0.027 6.648 36.241", "Si 5.801 1.092 37.138", "Si 3.869 2.199 39.100", "Si 3.873 2.205 33.107", "Si -1.902 3.316 33.893", "Si -1.898 3.314 36.241", "Si 0.026 4.426 37.137", "Si -1.905 5.532 39.100", "Co 1.944 1.087 39.484", "Si 1.949 1.085 41.914", "Si 5.795 3.310 40.379", "Co 3.870 6.643 42.619", "Si 3.849 6.655 44.929", "Si 3.866 2.200 43.371", "Co 3.869 4.421 39.485", "Si 3.874 4.419 41.914", "Si 0.020 6.644 40.379", "Co 1.946 3.309 42.619", "Si 1.924 3.321 44.929", "Si -1.908 5.534 43.371", "Co -1.926 5.544 45.662", "Si -1.922 5.541 47.957", "Si 5.772 1.100 46.368", "Co 3.847 4.433 48.674", "Si 3.862 4.424 50.980", "Si -0.007 6.658 49.381", "Co 1.934 3.315 51.678", "Si 1.925 3.321 53.972", "Si -1.920 5.540 52.421", "Co 0.000 2.209 54.689", "Si 3.850 4.431 55.406", "Co -0.001 2.210 45.662", "Si 0.003 2.207 47.957", "Si 3.847 4.434 46.368", "Co 5.772 1.099 48.674", "Si 5.787 1.091 50.980", "Si 1.918 3.324 49.381", "Co 0.009 6.649 51.678", "Si 0.000 6.654 53.972", "Si 0.004 2.206 52.421", "Co -1.925 5.543 54.689", "Si 5.774 1.097 55.406", "Co 1.924 5.544 45.662", "Si 1.928 5.541 47.957", "Si 1.922 1.100 46.368", "Co -0.003 4.433 48.674", "Si 0.012 4.424 50.980", "Si 3.843 6.658 49.381", "Co 5.783 3.315 51.678", "Si 5.774 3.321 53.972", "Si 1.929 5.540 52.421", "Co 3.850 2.209 54.689", "Si 0.000 4.431 55.406", "Co 3.848 2.210 45.662", "Si 3.853 2.207 47.957", "Si -0.003 4.434 46.368", "Co 1.922 1.099 48.674", "Si 1.937 1.091 50.980", "Si 5.768 3.324 49.381", "Co 3.858 6.649 51.678", "Si 3.850 6.654 53.972", "Si 3.854 2.206 52.421", "Co 1.925 5.543 54.689", "Si 1.925 1.097 55.406"], "doped": ["Si -1.916 3.330 7.995", "Si 0.008 4.442 8.754", "Si 0.012 4.442 11.110", "Si 1.937 5.553 11.897", "Si 1.940 5.553 14.254", "Si -3.835 6.665 15.041", "Si -3.832 6.664 17.399", "Si -3.840 6.665 7.995", "Si 1.934 1.108 8.754", "Si 1.937 1.108 11.109", "Si 3.862 2.219 11.897", "Si 3.865 2.219 14.254", "Si -1.910 3.331 15.041", "Si -1.907 3.330 17.399", "Si 1.934 3.331 7.995", "Si 3.859 4.442 8.754", "Si 3.862 4.442 11.109", "Si -1.913 5.553 11.897", "Si -1.910 5.553 14.254", "Si 0.015 6.664 15.041", "Si 0.018 6.664 17.399", "Si 0.009 6.664 7.995", "Si 5.783 1.107 8.754", "Si 5.786 1.108 11.109", "Si 0.012 2.219 11.897", "Si 0.015 2.219 14.254", "Si 1.940 3.331 15.041", "Si 1.943 3.330 17.399", "H -1.917 3.331 6.500", "H -3.843 6.665 6.500", "H 1.934 3.329 6.500", "H 0.007 6.664 6.499", "Si 1.943 1.108 18.186", "Si 1.946 1.107 20.544", "Si 3.871 2.219 21.331", "Si 3.874 2.218 23.689", "Si -1.901 3.329 24.477", "Si -1.898 3.327 26.836", "Si 0.027 4.439 27.622", "Si 0.030 4.436 29.980", "Si 1.955 5.548 30.770", "Si 0.018 4.442 18.186", "Si 0.021 4.441 20.544", "Si 1.946 5.553 21.329", "Si 1.949 5.552 23.687", "Si -3.826 6.663 24.475", "Si -3.824 6.661 26.833", "Si 1.952 1.105 27.615", "Si 1.955 1.102 29.970", "Si 3.876 2.212 30.763", "Si 5.792 1.108 18.186", "Si 5.795 1.107 20.543", "Si 0.021 2.219 21.331", "Si 0.024 2.218 23.689", "Si 1.949 3.330 24.475", "Si 1.952 3.328 26.832", "Si 3.876 4.439 27.622", "Si 3.879 4.436 29.980", "Si -1.895 5.551 30.763", "Si 3.868 4.442 18.186", "Si 3.871 4.441 20.543", "Si -1.904 5.552 21.331", "Si -1.901 5.551 23.689", "Si 0.024 6.663 24.475", "Si 0.028 6.661 26.833", "Si 5.801 1.105 27.622", "Si 5.804 1.102 29.981", "Si 0.033 2.212 30.763", "Si 1.958 5.546 33.130", "Si -3.816 6.657 33.918", "Si -3.809 6.656 36.271", "Si 1.962 1.098 37.149", "Si 0.026 2.213 39.104", "Si 0.036 2.211 33.120", "Si 1.958 3.323 33.919", "Si 1.962 3.317 36.271", "Si 3.921 4.411 37.159", "Si 1.954 5.546 39.050", "Co 5.805 1.139 39.534", "Si 5.800 1.107 41.914", "Si 1.955 3.338 40.367", "Co 0.024 6.658 42.619", "Si -0.005 6.672 44.930", "Si 0.021 2.214 43.364", "Co -0.004 4.414 39.533", "Si 0.020 4.431 41.913", "Si 3.866 6.648 40.366", "Co 5.796 3.326 42.654", "Si 5.769 3.338 44.947", "Si 1.943 5.550 43.353", "Si -1.893 5.549 33.120", "Si 0.033 6.657 33.918", "Si 0.031 6.657 36.270", "Si 5.812 1.131 37.158", "Si 3.881 2.214 39.103", "Si 3.880 2.210 33.120", "Si -1.891 3.323 33.888", "Si -1.886 3.319 36.224", "Si 0.009 4.414 37.160", "Si -1.897 5.542 39.104", "Co 1.955 1.101 39.492", "Si 1.952 1.101 41.893", "Si 5.804 3.322 40.407", "Co 3.869 6.658 42.618", "Si 3.845 6.672 44.929", "Si 3.865 2.214 43.363", "Co 3.913 4.414 39.535", "Si 3.881 4.432 41.912", "Si 0.043 6.649 40.366", "Co 1.947 3.329 42.619", "Si 1.920 3.338 44.929", "Si -1.906 5.553 43.363", "Co -1.930 5.565 45.661", "Si -1.923 5.555 47.955", "Si 5.766 1.118 46.370", "Co 3.845 4.446 48.673", "Si 3.860 4.430 50.981", "Si -0.008 6.671 49.380", "Co 1.932 3.321 51.677", "Si 1.925 3.321 53.972", "Si -1.923 5.546 52.420", "Co 0.000 2.209 54.689", "Si 3.850 4.431 55.406", "Co -0.003 2.226 45.662", "Si 0.002 2.220 47.956", "Si 3.841 4.452 46.369", "Co 5.770 1.113 48.674", "Si 5.786 1.095 50.983", "Si 1.917 3.338 49.380", "Co 0.008 6.654 51.677", "Si 0.000 6.654 53.972", "Si 0.003 2.212 52.420", "Co -1.925 5.543 54.689", "Si 5.774 1.098 55.406", "Co 1.919 5.561 45.655", "Si 1.925 5.555 47.951", "Si 1.916 1.118 46.369", "Co -0.005 4.446 48.674", "Si 0.012 4.430 50.983", "Si 3.841 6.670 49.380", "Co 5.781 3.321 51.677", "Si 5.774 3.321 53.972", "Si 1.927 5.546 52.420", "Co 3.850 2.209 54.689", "Si 0.000 4.431 55.406", "Co 3.841 2.225 45.661", "Si 3.850 2.220 47.955", "Si -0.008 4.451 46.370", "Co 1.920 1.112 48.675", "Si 1.937 1.096 50.979", "Si 5.766 3.337 49.377", "Co 3.857 6.655 51.677", "Si 3.850 6.654 53.972", "Si 3.851 2.212 52.420", "Co 1.925 5.543 54.689", "Si 1.925 1.098 55.406", "H 1.963 5.544 37.558"]}, "notes_on_the_results": {"warnings": ["In r²SCAN the segregation energy from CoSi₂ changes by −0.20 eV at the lower density, so the main value isn't a lone dopant's."]}, "run_times": ["r²SCAN relaxation in our DFT code, 27 runs (156 to 157 atoms): 156 to 789 s each on 16 vCPUs (AMD EPYC, Intel Xeon).", "search of the dopant's sites with the learned potential PET-MAD (156 atoms): 1,026 s on 16 vCPUs (AMD EPYC).", "r²SCAN single point in our DFT code, 21 runs (2 to 157 atoms): 3 to 519 s each on 16 vCPUs (AMD EPYC).", "HSE06 single point in our DFT code, 8 runs (156 to 157 atoms): 228 to 492 s each on 32 vCPUs (AMD EPYC).", "r²SCAN relaxation in our DFT code, 4 runs (468 to 469 atoms): 706 to 1,104 s each on 32 vCPUs (AMD EPYC).", "r²SCAN single point in our DFT code, 4 runs (468 to 469 atoms): 395 to 824 s each on 32 vCPUs (AMD EPYC).", "r²SCAN band edges of a bulk crystal in our DFT code, 2 runs (2 atoms): 5 s each on 16 vCPUs (AMD EPYC).", "HSE06 band edges of a bulk crystal in our DFT code (2 atoms): 7 s on 16 vCPUs (AMD EPYC)."]}